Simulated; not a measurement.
{"series": "Core levels of the products of the adsorption of HNEtMe on the metals, nitrides and oxides that meet in selective deposition", "what_changes": "the surface", "about": "These values are gathered from the members' own records, and the series may have further members that aren't given here. A pair of members is compared in the methods that have both. The methods disagree on it if two put it in opposite orders, each by more than any stated margin, and it's otherwise too close to tell if one is within that margin. Signs are counted likewise. A percentage is null where the mean size is within the margin. Agreement between methods doesn't show that they're right.", "quantities": [{"quantity": "N 1s binding energy from the clean face's vacuum level, in eV", "methods_and_checks": ["Plane-wave PAW DFT in VASP 6.6.1, as the difference of total energies with and without a core hole, corrected on a surface for the hole's periodic images. Each functional takes the same structure, which r²SCAN+rVV10 in our DFT code relaxed, mostly from a learned potential's proposal. Each element's binding energies are tied to one measured line, so the functionals' agreement on their size shows little, and it's their changes between members that test them. The runs have a frozen core, and on our test molecules r²SCAN's 2p shifts of Al, Si, P and S were on average 6 to 7% larger than all-electron PySCF's, by up to 0.6 eV, and some metals' were off by as large a share or more. A small shift whose initial- and final-state parts nearly cancel can be off by a larger one. A member with unlike atoms of an element gives the sort that its note names. Unless the quantity names an element, that atom can be of another element from one member to the next, as the one that binds comes first. Outside metals each face has its own zero, its vacuum level, so a change of binding energy between faces includes that of their potentials, and spectra wouldn't show it as it stands. Members can differ in their site and coverage, and their own records have the known errors."], "members": [{"member": "amorphous SiO₂ with 4.1 OH per nm²", "note": "1s of N in C3H10N (which has no bond to the surface), bonded to 2 H and 2 C; its sort is unchecked against measurements", "r²SCAN": 406.78, "HSE06": 406.89, "PBEsol": 406.8}, {"member": "α-cristobalite SiO₂(101) with 4.9 single silanols per nm²", "note": "1s of N in C3H10N (which has no bond to the surface), bonded to 2 H and 2 C; its sort is unchecked against measurements", "r²SCAN": 406.84, "HSE06": 406.94, "PBEsol": 406.84}], "agreement": {"margin": 0.1, "all methods": {"on_each_member's_sign": {"agree": 2, "disagree": 0}, "on_each_pair's_order": {"agree": 0, "disagree": 0, "too_close_to_tell": 1}}, "HSE06 against r²SCAN": {"on_each_member's_sign": {"agree": 2, "disagree": 0}, "on_each_pair's_order": {"agree": 0, "disagree": 0, "too_close_to_tell": 1}, "mean_difference": 0.105, "mean_absolute_difference_as_percent_of_the_mean_size": 0.0, "mean_absolute_difference_in_changes_between_members_as_percent_of_their_mean_size": null}, "PBEsol against r²SCAN": {"on_each_member's_sign": {"agree": 2, "disagree": 0}, "on_each_pair's_order": {"agree": 0, "disagree": 0, "too_close_to_tell": 1}, "mean_difference": 0.01, "mean_absolute_difference_as_percent_of_the_mean_size": 0.0, "mean_absolute_difference_in_changes_between_members_as_percent_of_their_mean_size": null}}}, {"quantity": "shift from free HNEtMe's N bonded to H and 2 C, in eV", "methods_and_checks": ["Plane-wave PAW DFT in VASP 6.6.1, as the difference of total energies with and without a core hole, corrected on a surface for the hole's periodic images. Each functional takes the same structure, which r²SCAN+rVV10 in our DFT code relaxed, mostly from a learned potential's proposal. Each element's binding energies are tied to one measured line, so the functionals' agreement on their size shows little, and it's their changes between members that test them. The runs have a frozen core, and on our test molecules r²SCAN's 2p shifts of Al, Si, P and S were on average 6 to 7% larger than all-electron PySCF's, by up to 0.6 eV, and some metals' were off by as large a share or more. A small shift whose initial- and final-state parts nearly cancel can be off by a larger one. A member with unlike atoms of an element gives the sort that its note names. Unless the quantity names an element, that atom can be of another element from one member to the next, as the one that binds comes first. Outside metals each face has its own zero, its vacuum level, so a change of binding energy between faces includes that of their potentials, and spectra wouldn't show it as it stands. Members can differ in their site and coverage, and their own records have the known errors."], "members": [{"member": "amorphous SiO₂ with 4.1 OH per nm²", "note": "1s of N in C3H10N (which has no bond to the surface), bonded to 2 H and 2 C; counted from free HNEtMe's N bonded to H and 2 C; its sort is unchecked against measurements", "r²SCAN": 2.14, "HSE06": 2.24, "PBEsol": 2.06}, {"member": "α-cristobalite SiO₂(101) with 4.9 single silanols per nm²", "note": "1s of N in C3H10N (which has no bond to the surface), bonded to 2 H and 2 C; counted from free HNEtMe's N bonded to H and 2 C; its sort is unchecked against measurements", "r²SCAN": 2.2, "HSE06": 2.29, "PBEsol": 2.1}], "agreement": {"margin": 0.1, "all methods": {"on_each_member's_sign": {"agree": 2, "disagree": 0}, "on_each_pair's_order": {"agree": 0, "disagree": 0, "too_close_to_tell": 1}}, "HSE06 against r²SCAN": {"on_each_member's_sign": {"agree": 2, "disagree": 0}, "on_each_pair's_order": {"agree": 0, "disagree": 0, "too_close_to_tell": 1}, "mean_difference": 0.095, "mean_absolute_difference_as_percent_of_the_mean_size": 4.4, "mean_absolute_difference_in_changes_between_members_as_percent_of_their_mean_size": null}, "PBEsol against r²SCAN": {"on_each_member's_sign": {"agree": 2, "disagree": 0}, "on_each_pair's_order": {"agree": 0, "disagree": 0, "too_close_to_tell": 1}, "mean_difference": -0.09, "mean_absolute_difference_as_percent_of_the_mean_size": 4.1, "mean_absolute_difference_in_changes_between_members_as_percent_of_their_mean_size": null}}}, {"quantity": "C 1s binding energy from the clean face's vacuum level, in eV", "methods_and_checks": ["Plane-wave PAW DFT in VASP 6.6.1, as the difference of total energies with and without a core hole, corrected on a surface for the hole's periodic images. Each functional takes the same structure, which r²SCAN+rVV10 in our DFT code relaxed, mostly from a learned potential's proposal. Each element's binding energies are tied to one measured line, so the functionals' agreement on their size shows little, and it's their changes between members that test them. The runs have a frozen core, and on our test molecules r²SCAN's 2p shifts of Al, Si, P and S were on average 6 to 7% larger than all-electron PySCF's, by up to 0.6 eV, and some metals' were off by as large a share or more. A small shift whose initial- and final-state parts nearly cancel can be off by a larger one. A member with unlike atoms of an element gives the sort that its note names. Unless the quantity names an element, that atom can be of another element from one member to the next, as the one that binds comes first. Outside metals each face has its own zero, its vacuum level, so a change of binding energy between faces includes that of their potentials, and spectra wouldn't show it as it stands. Members can differ in their site and coverage, and their own records have the known errors."], "members": [{"member": "amorphous SiO₂ with 4.1 OH per nm²", "note": "1s of C in C3H10N (which has no bond to the surface), bonded to 2 H, N and C; its sort is unchecked against measurements", "r²SCAN": 292.08, "HSE06": 292.15, "PBEsol": 292.05}, {"member": "α-cristobalite SiO₂(101) with 4.9 single silanols per nm²", "note": "1s of C in C3H10N (which has no bond to the surface), bonded to 2 H, N and C; its sort is unchecked against measurements", "r²SCAN": 292.11, "HSE06": 292.17, "PBEsol": 292.07}], "agreement": {"margin": 0.1, "all methods": {"on_each_member's_sign": {"agree": 2, "disagree": 0}, "on_each_pair's_order": {"agree": 0, "disagree": 0, "too_close_to_tell": 1}}, "HSE06 against r²SCAN": {"on_each_member's_sign": {"agree": 2, "disagree": 0}, "on_each_pair's_order": {"agree": 0, "disagree": 0, "too_close_to_tell": 1}, "mean_difference": 0.065, "mean_absolute_difference_as_percent_of_the_mean_size": 0.0, "mean_absolute_difference_in_changes_between_members_as_percent_of_their_mean_size": null}, "PBEsol against r²SCAN": {"on_each_member's_sign": {"agree": 2, "disagree": 0}, "on_each_pair's_order": {"agree": 0, "disagree": 0, "too_close_to_tell": 1}, "mean_difference": -0.035, "mean_absolute_difference_as_percent_of_the_mean_size": 0.0, "mean_absolute_difference_in_changes_between_members_as_percent_of_their_mean_size": null}}}, {"quantity": "shift from free HNEtMe's C bonded to 2 H, N and C, in eV", "methods_and_checks": ["Plane-wave PAW DFT in VASP 6.6.1, as the difference of total energies with and without a core hole, corrected on a surface for the hole's periodic images. Each functional takes the same structure, which r²SCAN+rVV10 in our DFT code relaxed, mostly from a learned potential's proposal. Each element's binding energies are tied to one measured line, so the functionals' agreement on their size shows little, and it's their changes between members that test them. The runs have a frozen core, and on our test molecules r²SCAN's 2p shifts of Al, Si, P and S were on average 6 to 7% larger than all-electron PySCF's, by up to 0.6 eV, and some metals' were off by as large a share or more. A small shift whose initial- and final-state parts nearly cancel can be off by a larger one. A member with unlike atoms of an element gives the sort that its note names. Unless the quantity names an element, that atom can be of another element from one member to the next, as the one that binds comes first. Outside metals each face has its own zero, its vacuum level, so a change of binding energy between faces includes that of their potentials, and spectra wouldn't show it as it stands. Members can differ in their site and coverage, and their own records have the known errors."], "members": [{"member": "amorphous SiO₂ with 4.1 OH per nm²", "note": "1s of C in C3H10N (which has no bond to the surface), bonded to 2 H, N and C; counted from free HNEtMe's C bonded to 2 H, N and C; its sort is unchecked against measurements", "r²SCAN": 0.76, "HSE06": 0.8, "PBEsol": 0.68}, {"member": "α-cristobalite SiO₂(101) with 4.9 single silanols per nm²", "note": "1s of C in C3H10N (which has no bond to the surface), bonded to 2 H, N and C; counted from free HNEtMe's C bonded to 2 H, N and C; its sort is unchecked against measurements", "r²SCAN": 0.79, "HSE06": 0.82, "PBEsol": 0.71}], "agreement": {"margin": 0.1, "all methods": {"on_each_member's_sign": {"agree": 2, "disagree": 0}, "on_each_pair's_order": {"agree": 0, "disagree": 0, "too_close_to_tell": 1}}, "HSE06 against r²SCAN": {"on_each_member's_sign": {"agree": 2, "disagree": 0}, "on_each_pair's_order": {"agree": 0, "disagree": 0, "too_close_to_tell": 1}, "mean_difference": 0.035, "mean_absolute_difference_as_percent_of_the_mean_size": 4.5, "mean_absolute_difference_in_changes_between_members_as_percent_of_their_mean_size": null}, "PBEsol against r²SCAN": {"on_each_member's_sign": {"agree": 2, "disagree": 0}, "on_each_pair's_order": {"agree": 0, "disagree": 0, "too_close_to_tell": 1}, "mean_difference": -0.08, "mean_absolute_difference_as_percent_of_the_mean_size": 10.3, "mean_absolute_difference_in_changes_between_members_as_percent_of_their_mean_size": null}}}, {"quantity": "shift from free HNEtMe's C bonded to 3 H and N, in eV", "methods_and_checks": ["Plane-wave PAW DFT in VASP 6.6.1, as the difference of total energies with and without a core hole, corrected on a surface for the hole's periodic images. Each functional takes the same structure, which r²SCAN+rVV10 in our DFT code relaxed, mostly from a learned potential's proposal. Each element's binding energies are tied to one measured line, so the functionals' agreement on their size shows little, and it's their changes between members that test them. The runs have a frozen core, and on our test molecules r²SCAN's 2p shifts of Al, Si, P and S were on average 6 to 7% larger than all-electron PySCF's, by up to 0.6 eV, and some metals' were off by as large a share or more. A small shift whose initial- and final-state parts nearly cancel can be off by a larger one. A member with unlike atoms of an element gives the sort that its note names. Unless the quantity names an element, that atom can be of another element from one member to the next, as the one that binds comes first. Outside metals each face has its own zero, its vacuum level, so a change of binding energy between faces includes that of their potentials, and spectra wouldn't show it as it stands. Members can differ in their site and coverage, and their own records have the known errors."], "members": [{"member": "amorphous SiO₂ with 4.1 OH per nm²", "note": "1s of C in C3H10N (which has no bond to the surface), bonded to 3 H and N; counted from free HNEtMe's C bonded to 3 H and N; its sort is unchecked against measurements", "r²SCAN": 1.08, "HSE06": 1.11, "PBEsol": 1.01}, {"member": "α-cristobalite SiO₂(101) with 4.9 single silanols per nm²", "note": "1s of C in C3H10N (which has no bond to the surface), bonded to 3 H and N; counted from free HNEtMe's C bonded to 3 H and N; its sort is unchecked against measurements", "r²SCAN": 1.14, "HSE06": 1.17, "PBEsol": 1.06}], "agreement": {"margin": 0.1, "all methods": {"on_each_member's_sign": {"agree": 2, "disagree": 0}, "on_each_pair's_order": {"agree": 0, "disagree": 0, "too_close_to_tell": 1}}, "HSE06 against r²SCAN": {"on_each_member's_sign": {"agree": 2, "disagree": 0}, "on_each_pair's_order": {"agree": 0, "disagree": 0, "too_close_to_tell": 1}, "mean_difference": 0.03, "mean_absolute_difference_as_percent_of_the_mean_size": 2.7, "mean_absolute_difference_in_changes_between_members_as_percent_of_their_mean_size": null}, "PBEsol against r²SCAN": {"on_each_member's_sign": {"agree": 2, "disagree": 0}, "on_each_pair's_order": {"agree": 0, "disagree": 0, "too_close_to_tell": 1}, "mean_difference": -0.075, "mean_absolute_difference_as_percent_of_the_mean_size": 6.8, "mean_absolute_difference_in_changes_between_members_as_percent_of_their_mean_size": null}}}, {"quantity": "shift from free HNEtMe's C bonded to 3 H and C, in eV", "methods_and_checks": ["Plane-wave PAW DFT in VASP 6.6.1, as the difference of total energies with and without a core hole, corrected on a surface for the hole's periodic images. Each functional takes the same structure, which r²SCAN+rVV10 in our DFT code relaxed, mostly from a learned potential's proposal. Each element's binding energies are tied to one measured line, so the functionals' agreement on their size shows little, and it's their changes between members that test them. The runs have a frozen core, and on our test molecules r²SCAN's 2p shifts of Al, Si, P and S were on average 6 to 7% larger than all-electron PySCF's, by up to 0.6 eV, and some metals' were off by as large a share or more. A small shift whose initial- and final-state parts nearly cancel can be off by a larger one. A member with unlike atoms of an element gives the sort that its note names. Unless the quantity names an element, that atom can be of another element from one member to the next, as the one that binds comes first. Outside metals each face has its own zero, its vacuum level, so a change of binding energy between faces includes that of their potentials, and spectra wouldn't show it as it stands. Members can differ in their site and coverage, and their own records have the known errors."], "members": [{"member": "amorphous SiO₂ with 4.1 OH per nm²", "note": "1s of C in C3H10N (which has no bond to the surface), bonded to 3 H and C; counted from free HNEtMe's C bonded to 3 H and C; its sort is unchecked against measurements", "r²SCAN": 0.32, "HSE06": 0.33, "PBEsol": 0.24}, {"member": "α-cristobalite SiO₂(101) with 4.9 single silanols per nm²", "note": "1s of C in C3H10N (which has no bond to the surface), bonded to 3 H and C; counted from free HNEtMe's C bonded to 3 H and C; its sort is unchecked against measurements", "r²SCAN": 0.42, "HSE06": 0.43, "PBEsol": 0.35}], "agreement": {"margin": 0.1, "all methods": {"on_each_member's_sign": {"agree": 2, "disagree": 0}, "on_each_pair's_order": {"agree": 0, "disagree": 0, "too_close_to_tell": 1}}, "HSE06 against r²SCAN": {"on_each_member's_sign": {"agree": 2, "disagree": 0}, "on_each_pair's_order": {"agree": 0, "disagree": 0, "too_close_to_tell": 1}, "mean_difference": 0.01, "mean_absolute_difference_as_percent_of_the_mean_size": 2.7, "mean_absolute_difference_in_changes_between_members_as_percent_of_their_mean_size": null}, "PBEsol against r²SCAN": {"on_each_member's_sign": {"agree": 2, "disagree": 0}, "on_each_pair's_order": {"agree": 0, "disagree": 0, "too_close_to_tell": 1}, "mean_difference": -0.075, "mean_absolute_difference_as_percent_of_the_mean_size": 20.3, "mean_absolute_difference_in_changes_between_members_as_percent_of_their_mean_size": null}}}, {"quantity": "shift from the substrate's own line, of a surface atom that the species has changed, in eV", "methods_and_checks": ["Plane-wave PAW DFT in VASP 6.6.1, as the difference of total energies with and without a core hole, corrected on a surface for the hole's periodic images. Each functional takes the same structure, which r²SCAN+rVV10 in our DFT code relaxed, mostly from a learned potential's proposal. Each element's binding energies are tied to one measured line, so the functionals' agreement on their size shows little, and it's their changes between members that test them. The runs have a frozen core, and on our test molecules r²SCAN's 2p shifts of Al, Si, P and S were on average 6 to 7% larger than all-electron PySCF's, by up to 0.6 eV, and some metals' were off by as large a share or more. A small shift whose initial- and final-state parts nearly cancel can be off by a larger one. A member with unlike atoms of an element gives the sort that its note names. Unless the quantity names an element, that atom can be of another element from one member to the next, as the one that binds comes first. Outside metals each face has its own zero, its vacuum level, so a change of binding energy between faces includes that of their potentials, and spectra wouldn't show it as it stands. Members can differ in their site and coverage, and their own records have the known errors."], "members": [{"member": "amorphous SiO₂ with 4.1 OH per nm²", "note": "1s of surface O bonded to Si; its sort is unchecked against measurements", "r²SCAN": -2.26, "HSE06": -2.29, "PBEsol": -2.11}, {"member": "α-cristobalite SiO₂(101) with 4.9 single silanols per nm²", "note": "1s of surface O bonded to Si; its sort is unchecked against measurements", "r²SCAN": -2.16, "HSE06": -2.21, "PBEsol": -2.01}], "agreement": {"margin": 0.1, "all methods": {"on_each_member's_sign": {"agree": 2, "disagree": 0}, "on_each_pair's_order": {"agree": 0, "disagree": 0, "too_close_to_tell": 1}}, "HSE06 against r²SCAN": {"on_each_member's_sign": {"agree": 2, "disagree": 0}, "on_each_pair's_order": {"agree": 0, "disagree": 0, "too_close_to_tell": 1}, "mean_difference": -0.04, "mean_absolute_difference_as_percent_of_the_mean_size": 1.8, "mean_absolute_difference_in_changes_between_members_as_percent_of_their_mean_size": null}, "PBEsol against r²SCAN": {"on_each_member's_sign": {"agree": 2, "disagree": 0}, "on_each_pair's_order": {"agree": 0, "disagree": 0, "too_close_to_tell": 1}, "mean_difference": 0.15, "mean_absolute_difference_as_percent_of_the_mean_size": 6.8, "mean_absolute_difference_in_changes_between_members_as_percent_of_their_mean_size": null}}}]}